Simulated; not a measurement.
{"formula": "BaAuAl2Si", "space_group": "I4mm", "property": "optical response and colour of a metal", "method": {"name": "r²SCAN", "program": "dft", "known_error": "In our tests on 21 metals, its reflectance near 633 nm missed the measured one by 4 percentage points in the median, but by 19 to 28 in copper, TiN and AuAl₂, and in an earlier test by 38 in VN."}, "notes": ["The spectrum is that of independent particles, without local fields or spin–orbit coupling. The free electrons' damping isn't calculated, but taken as 0.1 eV. The transitions between bands are smeared by 0.1 eV, and their lifetimes, which would smooth peaks and dips, are left out.", "A reflectance is a flat surface's at normal incidence, and the colour is that of its mirror reflection in daylight. They and ε are means over polarisations. The film is free-standing and has that mean ε, and the sunlight is AM1.5G. The sphere is far smaller than the wavelength, and a value for a range is a mean over photon energy. The dip is the lowest clear local minimum from 390 to 750 nm, and its place is only rough.", "r²SCAN puts the filled d bands of Au too high, so any transitions from them begin too low, in a true metal by some tenths of an eV.", "The lowest plasmon is taken as the first energy at which ε₁ rises through zero with an ε₂ under 2, or under 5 if that zero is sharp. The strongest peak of energy loss can lie far higher. Over 8 eV ε₁ often grazes zero, so the plasmon can be many eV wide, and another zero could have counted. Its energy hasn't been tested against measurement."], "structure": {"cell": {"a": 4.424, "c": 11.142}, "sites": [["Ba", "2a", 0, 0, 0], ["Au", "2a", 0, 0, 0.3629], ["Al", "4b", 0, 0.5, 0.2431], ["Si", "2a", 0, 0, 0.6028]], "relaxed_in": "r²SCAN", "starting_structure": "a guess, made by putting other elements into a known structure and scaling its cell"}, "values": {"unscreened_plasma_energy_of_free_electrons_eV": 3.83, "least_unscreened_plasma_energy_over_polarisations_eV": 2.34, "polarisation_of_plasmon_and_onset": "across c", "lowest_plasmon_eV": 12.58, "interband_onset_eV": null, "reflectance_percent": {"450 nm": 53, "550 nm": 54, "633 nm": 48, "650 nm": 46}, "permittivity_at_633_nm": {"ε1": 13, "ε2": 20}, "dip_in_reflectance": {"wavelength_nm": 740, "reflectance_percent": 42}, "interband_ε2": {"0.5 eV": 58, "0.75 eV": 46, "1 eV": 20, "1.25 eV": 16, "1.5 eV": 13, "2 eV": 21, "3 eV": 17, "5 eV": 6.6}, "colour_CIELAB": {"L*": 78, "a*": -4, "b*": -1, "C*": 4}, "sunlight_absorbed_by_an_opaque_piece_percent": 46, "daylight_through_a_10_nm_film_percent": 19, "width_of_hyperbolic_range_eV": 0.0, "absorption_of_a_small_sphere_in_water_um2_per_um3": {"400 to 700 nm": 12, "700 to 1350 nm": 7.3}, "mean_interband_ε2_from_800_to_2500_nm": 28}, "ground_state": {"method": "r²SCAN", "program": "dft", "energy_above_hull_meV_per_atom": 0, "magnetic_order": "none"}, "notes_on_the_results": {"notes": ["The free electrons' plasma energy is 3.83 eV (4.4 across c and 2.3 along c). The plasmon is given for light polarised across c, where the crystal conducts best. That polarisation's ε₁ first rises through zero at 1.52 eV, but with an ε₂ of 11 that is too damped to count as a plasmon. The lowest zero that is sharp, or has little loss, is the plasmon at 12.58 eV.", "Up to 8 eV, the mean ε₂ of the transitions between bands has local peaks of 54 at 0.6 eV and 25 at 2.2 eV. For light polarised across c, the ε₂ of the transitions between bands is already over 1 at 0.3 eV, the lowest energy that is looked at, so no onset is given. A clear window, in which it stays under 1 just above the plasmon, is looked for only where the plasmon lies under 5 eV.", "At 633 nm, depending on the polarisation, it reflects 45% across c and 53% along c, a contrast of 8 points.", "Between 0.5 and 5 eV, a small sphere of it in water absorbs with its most prominent peak at 1.51 eV, where its cross-section for each volume is 10 μm² per μm³ and ε is −0.41 + 12i for the polarisation that absorbs most. By 5 eV that cross-section has risen further, to 81. The sphere's plasmon needs ε₁ near −3.5 and a small ε₂.", "From 0.32 eV to 1.52 eV, ε₁ is negative for one polarisation and positive for another, and that is the widest of several such stretches. But to count as hyperbolic it has to be larger in size than ε₂ in both, and no such range is 0.05 eV wide. Within that stretch it comes nearest at 0.67 eV, where ε is −37 + 60i across c and 29 + 46i along c."]}, "run_times": {"this_property": ["r²SCAN single point with independent-particle optics (5 atoms, 576 k-points, 57 bands, k·p interpolation between the k-points): 40 s on 4 vCPUs (AMD EPYC)."]}}